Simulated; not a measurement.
{"series": "NH3* → NH2* + H* on CoAl(110)", "what_changes": "the layer that covers the face", "about": "These values are gathered from the members' own records, and the series may have further members that aren't given here. A pair of members is compared in the methods that have both. The methods disagree on it if two put it in opposite orders, each by more than any stated margin, and it's otherwise too close to tell if one is within that margin. Signs are counted likewise. A percentage is null where the mean size is within the margin. Agreement between methods doesn't show that they're right.", "quantities": [{"quantity": "the top above the free molecule, in eV", "methods_and_checks": ["Plane-wave PAW DFT. rev-vdW-DF2 made the structures and vibrations, from starts that learned potentials proposed, and r²SCAN+rVV10, optB88-vdW and RPBE are single points on those structures. optB88-vdW is close kin to rev-vdW-DF2, so their agreement shows little. RPBE has no dispersion, so it binds large fragments too weakly, to the slab and to each other. A star marks what is adsorbed. Energies are electronic, with no zero-point energy unless they say so. PET-MAD ran with D3 dispersion. A covered cell keeps its whole layer, and no barrier to getting through that is counted. Against 15 barriers of small molecules on Ru, Rh, Ir and NiAl, derived from measurements (three are those of functionals that match molecular beams, one of them RPBE), the mean absolute error was 0.41 eV (46% of the mean size) in rev-vdW-DF2, 0.50 (55%) in r²SCAN+rVV10, 0.35 (39%) in optB88-vdW and 0.16 (18%) in RPBE. On average rev-vdW-DF2 put the 7 from the gas 0.56 eV (77%) too low, the 5 splittings on the surface 0.29 eV (31%) too low and the 3 recombinations 0.28 eV (22%) too high. In rev-vdW-DF2, 29 differences between them of over 0.2 eV (0.87 on average) were 58% off, and 86% had the right sign. So rev-vdW-DF2 missed our pass mark (0.2 eV and 25%, with differences under 50% off and 85% right in sign). RPBE met it. Trends between faces are barely tested. No measured case had a halogen, a precursor or a large ligand, or was on Mo or a silicide. That check is of clean faces. Among spectators only two values were checked, water's binding among O on Ru and CO's barrier to burning among O on Rh (with 0.44 of a layer, against the measured 0.5), and the mean absolute error was 0.18 eV (20% of the mean size) in rev-vdW-DF2, 0.33 (37%) in r²SCAN+rVV10, 0.18 (21%) in optB88-vdW and 0.27 (30%) in RPBE. These are too few for a pass."], "members": [{"member": "none", "rev-vdW-DF2": -0.03, "r²SCAN+rVV10": -0.17, "optB88-vdW": 0.03, "RPBE": 0.58}, {"member": "I*, 3 in the cell, or 3.3 a nm²", "note": "Its own record lists doubts.", "rev-vdW-DF2": -0.17, "r²SCAN+rVV10": -0.35, "optB88-vdW": -0.12, "RPBE": 0.5}, {"member": "Al(CH3)*, 6 in the cell, or 6.6 a nm²", "note": "Its own record lists doubts. ", "rev-vdW-DF2": 0.77, "r²SCAN+rVV10": 0.48, "optB88-vdW": 0.85, "RPBE": 1.69}, {"member": "AlCl*, 6 in the cell, or 6.6 a nm²", "note": "Its own record lists doubts.", "rev-vdW-DF2": 0.19, "r²SCAN+rVV10": 0.05, "optB88-vdW": 0.24, "RPBE": 0.95}], "agreement": {"margin": 0.05, "all methods but RPBE": {"on_each_member's_sign": {"agree": 2, "disagree": 0, "too_close_to_tell": 2}, "on_each_pair's_order": {"agree": 6, "disagree": 0}}, "all methods": {"on_each_member's_sign": {"agree": 1, "disagree": 2, "too_close_to_tell": 1}, "on_each_pair's_order": {"agree": 6, "disagree": 0}}, "r²SCAN+rVV10 against rev-vdW-DF2": {"on_each_member's_sign": {"agree": 2, "disagree": 0, "too_close_to_tell": 2}, "on_each_pair's_order": {"agree": 6, "disagree": 0}, "mean_difference": -0.188, "mean_absolute_difference_as_percent_of_the_mean_size": 64.7, "mean_absolute_difference_in_changes_between_members_as_percent_of_their_mean_size": 16.1}, "optB88-vdW against rev-vdW-DF2": {"on_each_member's_sign": {"agree": 3, "disagree": 0, "too_close_to_tell": 1}, "on_each_pair's_order": {"agree": 6, "disagree": 0}, "mean_difference": 0.06, "mean_absolute_difference_as_percent_of_the_mean_size": 20.7, "mean_absolute_difference_in_changes_between_members_as_percent_of_their_mean_size": 3.3}, "RPBE against rev-vdW-DF2": {"on_each_member's_sign": {"agree": 2, "disagree": 1, "too_close_to_tell": 1}, "on_each_pair's_order": {"agree": 6, "disagree": 0}, "mean_difference": 0.74, "mean_absolute_difference_as_percent_of_the_mean_size": 255.2, "mean_absolute_difference_in_changes_between_members_as_percent_of_their_mean_size": 33.6}}}]}